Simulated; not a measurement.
{"formula": "Mg2UTeO8", "space_group": "Cmmm", "property": "effective masses", "method": {"name": "r²SCAN without spin–orbit coupling or phonons, as the bare bands' conductivity masses, averaged over each edge's carriers at 300 K", "program": "The DFT code and BoltzTraP2 26.3.1"}, "notes": ["A carrier's mass is the harmonic mean over directions.", "The distance to the next band is the least at one k-point, among the states within 0.1 eV of the edge.", "A density-of-states mass gives the effective density of states at 300 K, and can lie under the conductivity mass where a band isn't parabolic.", "Values are capped at 50 mₑ. A heavier mass is only rough, and the interpolation's noise can make it far too light.", "In reality an actinide's 5f bands are much changed by spin–orbit coupling and by correlation, which are left out, so the figures for any edge that is made of them are only a rough guide.", "Coordinates of k are in the reciprocal axes of the conventional cell.", "The remaining notes are on the crystal's structure and ground state.", "Where empty 5f levels set the gap, that in r²SCAN can be far narrower than a hybrid functional's, and we haven't tested it against measurement.", "With spin–orbit coupling a gap in r²SCAN is usually too narrow, so it needn't be nearer the real one than the gap without."], "caution": "Some of these results are doubtful; see the notes after them.", "structure": {"cell": {"a": 6.44, "b": 6.71, "c": 6.559}, "sites": [["Mg", "4k", 0, 0, 0.2688], ["U", "2b", 0.5, 0, 0], ["Te", "2c", 0.5, 0, 0.5], ["O", "4g", 0.2012, 0, 0], ["O", "4h", 0.2107, 0, 0.5], ["O", "8n", 0, 0.3089, 0.2719]], "relaxed_in": "r²SCAN", "starting_structure": "a calculated one from the Alexandria database"}, "values": {"electron_mass_mₑ": 25, "electron_masses_by_direction_mₑ": {"along b": 12, "along a": 27, "along c": "over 50"}, "electron_density_of_states_mass_mₑ": 19, "effective_density_of_conduction_states_at_300_K_per_cm3": 2e+21, "conduction_bottom_at": "zone-boundary point k = (0, 1, 0)", "distance_to_the_next_conduction_band_eV": 0.15, "hole_mass_mₑ": 2.2, "hole_masses_by_direction_mₑ": {"along c": 1.3, "along a": 3.2, "along b": 3.7}, "hole_density_of_states_mass_mₑ": 2.4, "effective_density_of_valence_states_at_300_K_per_cm3": 9.1e+19, "valence_top_at": "Γ", "distance_to_the_next_valence_band_eV": 0.36}, "ground_state": {"method": "r²SCAN", "program": "dft", "energy_above_hull_meV_per_atom": 40, "magnetic_order": "none"}, "notes_on_the_results": {"notes": ["Electrons, whose edge lies at the zone-boundary point k = (0, 1, 0): 12.3 mₑ along b, 27.1 along a and 630 along c, with a harmonic mean of 25.1. Their density-of-states mass, with all bands and valleys, is 18.6 mₑ. At the edge's own wavevector, the next band lies 0.57 eV higher. Among the states within 0.1 eV of the edge, that vertical distance falls to about 0.15 eV.", "HSE06 puts the conduction bottom at zone-boundary point k = (0, 1, 0.5), so the electrons' masses may differ from these.", "The gap of these bands, 1.71 eV, is well under HSE06's with spin–orbit coupling, 3.11, so their edges may be other states than the real ones, or have other shapes."], "on_the_method": {"known_error": "We have no test on bands as narrow as its electrons', whose masses depend strongly on the functional, and whose real carriers often hop as small polarons."}}, "run_times": {"this_property": ["r²SCAN single point with band energies, 2 runs (12 atoms, 72 k-points): 10 s (bands at 98 k-points) and 25 s (bands at 80 k-points) on 4 vCPUs (Intel Xeon).", "r²SCAN single point with band energies, 3 runs (12 atoms, 72 k-points): from 10 s to 12 s (both of those: bands at 320 k-points) on 16 vCPUs (Intel Xeon), summing to 33 s.", "BoltzTraP2, band interpolation and Boltzmann transport (12 atoms, 4 bands, 431 irreducible k-points): 10 s on 4 vCPUs (Intel Xeon).", "Together these used 12 vCPU-minutes."]}}